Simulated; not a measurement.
{"formula": "Ag2CdSnSe2S2", "space_group": "Fmm2", "property": "point defect", "of": {"defect": "S vacancy"}, "method": {"name": "DD-RSH-CAM supercell at one k-point, with the atoms held where r²SCAN+rVV10 left them after a search in PBEsol, and corrected for its size", "program": "VASP 6.6.1, with our DFT code for the band gap and the permittivities, and pydefect 0.10.1 for the correction", "known_error": "Seven anion vacancies' levels were 0.2 eV from measured ones on average."}, "notes": ["Those differ slightly, which adds to the error of any difference between the runs, and can by itself fail a check.", "Charges from +2 to 0 were calculated, in a supercell of 48 atoms whose images lie 11.1 Å apart. There, at one mean-value k-point, away from Γ, VASP relaxed seven defect structures with PBEsol, and then, with r²SCAN+rVV10, the best at each charge that the defect held. A relaxation stops, often at its first step in the second functional, once it is predicted to gain under 4 meV more in the first or 8 meV in the second, and that gain is counted. One that runs out of steps may have up to 50 meV left. The size correction (after Kumagai and Oba) uses a static permittivity of 9.5 to 10.8 by axis, from our DFT code's perturbation theory with r²SCAN. That functional gives this crystal a direct gap of only 0.35 eV, so the permittivity is a rough one, from a coarse k-mesh that avoids the points of high symmetry.", "VASP then ran DD-RSH-CAM on three of the defect's structures and on the perfect cell, with the atoms held. Those are the states that were stable in r²SCAN or might become so, and the hybrid hasn't tested any other charge. The valence-band top is the perfect cell's highest level, moved by r²SCAN's step from its k-point to the true top, and the gap of 1.2 eV is DD-RSH-CAM's by our DFT code. These values leave out spin–orbit coupling, which hardly changes the ground state's gap. DD-RSH-CAM's share of exact exchange falls from 100% at short range to 12% at long range, which is the inverse of the crystal's electronic permittivity, and is half way between at 0.4 Å.", "Only the nearest neighbours are listed, so longer bonds may be left out.", "The remaining notes are on the crystal's structure and ground state.", "r²SCAN+rVV10 puts Cu's and Ag's filled d levels too high, so such a compound's gap is typically 0.6 to 1.1 eV too narrow, and can close."], "caution": "Some of these results are doubtful; see the notes after them.", "structure": {"cell": {"a": 8.147, "b": 8.372, "c": 12.096}, "sites": [["Ag", "8b", 0.25, 0.25, 0], ["Cd", "4a", 0, 0, 0.2307], ["Sn", "4a", 0, 0, 0.7364], ["Se", "8c", 0, 0.2445, 0.8604], ["S", "8d", 0.2376, 0, 0.6143]], "relaxed_in": "r²SCAN+rVV10", "starting_structure": "a calculated one from the Open Quantum Materials Database"}, "values": {"host_band_gap_eV": 1.21, "stable_charges": [2, 0], "further_charges_may_be_stable": true, "transition_levels": [{"charges": "+2/0", "above_valence_band_eV": 0.37, "below_conduction_band_eV": 0.85}]}, "ground_state": {"method": "r²SCAN+rVV10", "program": "our DFT code", "energy_above_hull_meV_per_atom": 24, "magnetic_order": "none"}, "notes_on_the_results": {"notes": ["As the Fermi level rises through the gap, the defect's charge goes from +2 to 0. (+2/0) lies 0.37 eV above the valence-band top and 0.85 eV below the conduction-band bottom. It takes more than one electron at once (negative U), and there the charge +1 lies 0.28 eV higher. No negative state was found to be stable in the gap.", "Counting from the valence-band top, the study from r²SCAN+rVV10's energies, in HSE06's gap of 0.9 eV, has (+2/0) at 0.12 eV. That puts (+2/0) 0.78 eV below HSE06's conduction-band bottom.", "At a charge of +2, one Sn atom nearby moves 1.2 Å away from the site, and then has 1 S at 2.40 Å and 2 Se at 2.50 Å. At a charge of 0, its nearest Sn (at first 2.43 Å away) moves about 0.6 Å inwards, its 2 nearest Ag (at first 2.51 Å away) move about 0.7 Å outwards, and its nearest Cd (at first 2.56 Å away) moves about 0.8 Å outwards.", "No run was made at a negative charge, since the search stops where PBEsol shows no level of the defect's own for more electrons, so such a state isn't ruled out."]}, "run_times": {"this_property": ["Our DFT code, r²SCAN DFPT permittivity and Born charges with their ground state (8 atoms, 180 k-points, further k-points of its own for the field's response): 62 s on 16 vCPUs (AMD EPYC).", "Our DFT code, RPA@r²SCAN dielectric matrix at one q-point with its ground state (8 atoms, 4 k-points, 860 empty bands, 150 eV screening cutoff): 32 s on 16 vCPUs (AMD EPYC).", "Our DFT code, DD-RSH-CAM single point (8 atoms, 75 k-points): 71 s on 16 vCPUs (AMD EPYC).", "Our DFT code, DD-RSH-CAM's screened stand-in single point with band energies (8 atoms, 75 k-points, bands at 1 k-point): 90 s on 16 vCPUs (AMD EPYC).", "Our DFT code, r²SCAN single point, 2 runs (8 atoms): 11 s (45 k-points) and 28 s (180 k-points) on 4 vCPUs (AMD EPYC).", "Our DFT code, r²SCAN single point with band energies, 3 runs (8 atoms, 128 k-points): from 12 s (bands at 4 k-points) to 45 s (bands at 110 k-points) on 4 vCPUs (AMD EPYC), summing to 77 s.", "Our DFT code, HSE06 single point with band energies (8 atoms, 75 k-points, bands at 1 k-point): 93 s on 16 vCPUs (AMD EPYC).", "Our DFT code, HSE06 single point (8 atoms, 75 k-points): 62 s on 16 vCPUs (AMD EPYC).", "Our DFT code, r²SCAN single point with band energies (8 atoms, 5×5×5 k-mesh, bands at 4 k-points): 15 s on 4 vCPUs (AMD EPYC).", "Our DFT code, r²SCAN DFPT permittivity and Born charges with their ground state (8 atoms, 45 k-points): 8.3 min on 4 vCPUs (AMD EPYC).", "Our DFT code, r²SCAN DFPT Γ-point phonons with their ground state (8 atoms, 45 k-points): 12 min on 16 vCPUs (AMD EPYC).", "pydefect, finite-size charge corrections, 14 runs: 1 to 3 s each on 4 vCPUs (AMD EPYC), summing to 30 s.", "Its runs, timed or not, include those on the perfect crystal, and the semilocal search for the defect's structures."]}}